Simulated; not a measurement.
{"material": "amorphous Zn₀.₈Hf₀.₂O₁.₂ on GaN", "family": "amorphous insulators on GaN and silicon carbide", "design": {"channel": "GaN", "host": "Zn", "guest": "Hf", "share": 0.2, "nitrogen": 0}, "what": "one cell of amorphous Zn₀.₈Hf₀.₂O₁.₂", "formula": "Hf12Zn48O72", "method": "Quenched from the melt with the learned potential PET-MAD, which also gave the vibrations, and relaxed with its cell in r²SCAN (our DFT code). The gap with vibrations is from one snapshot, so its difference from the gap at rest is noisy. A gap is at Γ. It passes over one filled level for every 20 anions, and up to as many empty ones that are spread over fewer than ten atoms. The optical permittivity is from r²SCAN in VASP.", "check_against_measurements": {"summary": "Barriers for holes were compared with 18 photoemission values from three groups, mostly of simple oxides on GaN. A change of insulator within one group's values was 0.63 eV off, against 1.03 eV for predicting no change, but among the metal oxides alone it was hardly better than predicting no change. Barriers for electrons failed the same check (1.6 eV off, no better than no change), and oxynitrides, the interface's own dipole and the other properties are unchecked.", "properties": {"barrier for holes": {"bar": "missed, with an error in a change of 0.63 eV, where 0.5 was allowed and predicting no change gives 1.03", "least_change_taken_as_resolved": "0.65 eV"}}, "failed": {"barrier for electrons": "an error in a change of 1.63 eV, against a bar of 0.50 and 1.60 for predicting no change"}}, "known_limit": "Against 12 measured cases on GaN and SiC, ten of this method's conduction edges were within about 0.8 eV, as often high as low. MgO's was about 3 eV too low, and that of an oxide of Al and Ti 1.5 eV too high. So a change in the barrier for electrons between insulators was no better than predicting none.", "caveats": ["By our own rule, a cell is partly crystallised if its cations' strongest Bragg peak is over half a perfect crystal's. Glassy ones have 0.15 to 0.4 of it, and some lie between.", "The hybrid's gaps of these glasses can miss those of real films by about 2 eV either way. Silica's is 9.9 eV against a measured 8.9 (Afanas'ev and Stesmans, 2000), and MgO's barriers on GaN are 2.3 eV for holes and 0.1 for electrons, against a measured 1.2 and 2.8 (Supardan and colleagues, 2019)."], "quench_ps": 15.6, "partly_crystallised": false, "density_g_cm3": 6.15, "optical_permittivity_zz": 3.837, "gap_ev": {"r2scan": 2.201, "hse06": 3.377, "dielectric_dependent_pbe0": 4.211, "dielectric_dependent_pbe0_with_vibrations": 4.063}, "cations": {"Hf": {"anions_around": 6.083, "median_bond_angstrom": 2.089}, "Zn": {"anions_around": 3.938, "median_bond_angstrom": 1.978}}, "largest_force_left_ev_angstrom": 0.022, "structure_from_learned_potential": {"lattice_angstrom": [[11.998, 0.0, 0.0], [0.0, 11.998, 0.0], [0.0, 0.0, 11.998]], "sites_fractional": [["O", 0.5087, 0.8864, 0.0924], ["Hf", 0.7873, 0.9498, 0.7819], ["Zn", 0.3092, 0.9907, 0.6876], ["Zn", 0.6991, 0.1549, 0.9908], ["O", 0.0658, 0.9317, 0.6298], ["O", 0.3099, 0.7099, 0.9441], ["O", 0.2455, 0.2448, 0.9735], ["O", 0.4635, 0.5913, 0.6778], ["Zn", 0.7778, 0.7228, 0.6496], ["O", 0.6649, 0.4908, 0.4726], ["Zn", 0.2256, 0.3898, 0.9061], ["O", 0.7904, 0.78, 0.8157], ["O", 0.3513, 0.2598, 0.3978], ["Zn", 0.6278, 0.8319, 0.4602], ["O", 0.0832, 0.7062, 0.6135], ["O", 0.622, 0.7476, 0.5928], ["Zn", 0.0164, 0.5654, 0.0038], ["Zn", 0.1075, 0.3975, 0.1457], ["Hf", 0.5664, 0.4689, 0.0873], ["O", 0.8608, 0.9239, 0.0306], ["O", 0.0622, 0.6651, 0.349], ["O", 0.5993, 0.5523, 0.8802], ["Zn", 0.9205, 0.1807, 0.1841], ["O", 0.9098, 0.68, 0.0541], ["O", 0.1814, 0.05, 0.7742], ["Zn", 0.5942, 0.5726, 0.5932], ["O", 0.1294, 0.4017, 0.7736], ["O", 0.8625, 0.1967, 0.0128], ["Hf", 0.7602, 0.6687, 0.1256], ["Zn", 0.3135, 0.4828, 0.2406], ["Hf", 0.1834, 0.7784, 0.3056], ["Zn", 0.4802, 0.768, 0.6721], ["O", 0.9539, 0.4661, 0.6548], ["Zn", 0.7939, 0.9384, 0.3039], ["Zn", 0.9643, 0.3476, 0.7757], ["O", 0.8808, 0.841, 0.3966], ["Zn", 0.03, 0.0175, 0.3707], ["Zn", 0.3811, 0.878, 0.4378], ["O", 0.3601, 0.4518, 0.8429], ["Zn", 0.3142, 0.0805, 0.3351], ["O", 0.6087, 0.4079, 0.2361], ["O", 0.929, 0.0131, 0.819], ["Zn", 0.6522, 0.7095, 0.8688], ["Zn", 0.9151, 0.7863, 0.9349], ["Zn", 0.8832, 0.4453, 0.2621], ["O", 0.5018, 0.7682, 0.8341], ["O", 0.9182, 0.0318, 0.2475], ["Zn", 0.1605, 0.1225, 0.1558], ["O", 0.6742, 0.0814, 0.1381], ["Zn", 0.2266, 0.0967, 0.9208], ["O", 0.1777, 0.4189, 0.306], ["O", 0.1564, 0.1007, 0.3209], ["O", 0.8775, 0.6617, 0.5277], ["Zn", 0.2973, 0.4125, 0.4593], ["O", 0.0656, 0.2522, 0.1913], ["Zn", 0.8064, 0.008, 0.5369], ["Zn", 0.1389, 0.2611, 0.3495], ["Zn", 0.0904, 0.5201, 0.4087], ["Zn", 0.7312, 0.4883, 0.818], ["Zn", 0.6556, 0.3117, 0.4786], ["O", 0.8196, 0.3055, 0.2069], ["Zn", 0.405, 0.6484, 0.3703], ["O", 0.4267, 0.039, 0.4466], ["O", 0.3308, 0.1204, 0.1723], ["O", 0.6882, 0.9764, 0.4269], ["O", 0.9531, 0.4494, 0.1033], ["O", 0.6013, 0.2266, 0.3475], ["O", 0.9391, 0.4564, 0.4092], ["O", 0.5914, 0.6218, 0.1886], ["Zn", 0.173, 0.7034, 0.862], ["Zn", 0.6715, 0.2376, 0.2065], ["O", 0.243, 0.0973, 0.5647], ["O", 0.3114, 0.9009, 0.2804], ["Zn", 0.9023, 0.6847, 0.3584], ["O", 0.0025, 0.2159, 0.6981], ["Hf", 0.9871, 0.817, 0.5313], ["O", 0.1058, 0.832, 0.1626], ["O", 0.7169, 0.0506, 0.6706], ["O", 0.7332, 0.513, 0.0588], ["O", 0.797, 0.3246, 0.5483], ["O", 0.6502, 0.3107, 0.0282], ["O", 0.0916, 0.0439, 0.0326], ["O", 0.6842, 0.0105, 0.9087], ["O", 0.415, 0.4901, 0.3787], ["O", 0.3244, 0.336, 0.6136], ["Zn", 0.3461, 0.2564, 0.0915], ["O", 0.0746, 0.826, 0.9046], ["Zn", 0.5766, 0.1053, 0.6814], ["O", 0.3572, 0.8544, 0.6188], ["Zn", 0.2873, 0.6126, 0.0724], ["Hf", 0.3846, 0.1888, 0.5549], ["Zn", 0.4746, 0.3342, 0.3119], ["O", 0.6804, 0.764, 0.0127], ["O", 0.554, 0.2156, 0.5602], ["O", 0.1001, 0.8785, 0.4157], ["Hf", 0.8207, 0.3647, 0.0354], ["O", 0.252, 0.6271, 0.7325], ["O", 0.4256, 0.1015, 0.7029], ["O", 0.2878, 0.7325, 0.4431], ["O", 0.738, 0.5574, 0.6773], ["O", 0.2894, 0.6484, 0.2292], ["Zn", 0.6443, 0.5394, 0.3228], ["Zn", 0.3425, 0.4797, 0.6827], ["Hf", 0.8371, 0.4927, 0.5406], ["O", 0.1747, 0.4903, 0.5482], ["Zn", 0.945, 0.0671, 0.9685], ["O", 0.3077, 0.9568, 0.9841], ["Hf", 0.4317, 0.5964, 0.864], ["Hf", 0.6834, 0.9286, 0.066], ["Zn", 0.9293, 0.2485, 0.5348], ["O", 0.946, 0.0813, 0.5028], ["O", 0.4406, 0.5628, 0.0298], ["O", 0.1731, 0.4969, 0.0356], ["Zn", 0.0696, 0.9315, 0.7893], ["Hf", 0.0887, 0.558, 0.6966], ["Zn", 0.975, 0.9171, 0.1454], ["O", 0.7202, 0.8309, 0.2069], ["Zn", 0.5749, 0.0893, 0.417], ["O", 0.8462, 0.3959, 0.8715], ["Zn", 0.5404, 0.7761, 0.2088], ["Zn", 0.4177, 0.844, 0.9493], ["Zn", 0.3724, 0.9668, 0.1424], ["O", 0.8497, 0.8756, 0.6288], ["Hf", 0.0865, 0.0982, 0.6165], ["Zn", 0.1539, 0.3353, 0.6257], ["O", 0.413, 0.3802, 0.1558], ["O", 0.0896, 0.2519, 0.5036], ["Zn", 0.247, 0.7304, 0.599], ["Zn", 0.1667, 0.8902, 0.0261], ["O", 0.8029, 0.5938, 0.2755], ["O", 0.5083, 0.7772, 0.368], ["O", 0.0395, 0.6063, 0.8495]]}, "structure_after_r2scan": {"lattice_angstrom": [[12.05, 0.085, 0.305], [0.085, 11.816, -0.251], [0.305, -0.251, 12.213]], "sites_fractional": [["O", 0.5113, 0.8882, 0.0944], ["Hf", 0.7926, 0.9461, 0.7806], ["Zn", 0.3096, 0.9974, 0.6974], ["Zn", 0.6988, 0.1533, 0.9896], ["O", 0.0729, 0.9242, 0.6259], ["O", 0.3146, 0.7024, 0.9443], ["O", 0.2445, 0.2489, 0.9724], ["O", 0.4696, 0.5894, 0.69], ["Zn", 0.7772, 0.723, 0.6442], ["O", 0.6683, 0.4904, 0.4698], ["Zn", 0.2235, 0.3889, 0.8974], ["O", 0.7994, 0.7757, 0.8138], ["O", 0.3576, 0.2663, 0.4043], ["Zn", 0.6186, 0.8302, 0.4653], ["O", 0.075, 0.7045, 0.6115], ["O", 0.6195, 0.7498, 0.5948], ["Zn", 0.0208, 0.5631, 0.0033], ["Zn", 0.1076, 0.3938, 0.1404], ["Hf", 0.5699, 0.4674, 0.0938], ["O", 0.8641, 0.9192, 0.0322], ["O", 0.0592, 0.6797, 0.3701], ["O", 0.6114, 0.5462, 0.8808], ["Zn", 0.9161, 0.1754, 0.1769], ["O", 0.9149, 0.6841, 0.0559], ["O", 0.1743, 0.0521, 0.7787], ["Zn", 0.598, 0.573, 0.596], ["O", 0.1296, 0.4011, 0.7664], ["O", 0.8638, 0.191, 0.0087], ["Hf", 0.7636, 0.669, 0.1262], ["Zn", 0.3117, 0.4814, 0.2456], ["Hf", 0.1834, 0.785, 0.2993], ["Zn", 0.4755, 0.7651, 0.6847], ["O", 0.9515, 0.4615, 0.6502], ["Zn", 0.7935, 0.9363, 0.3086], ["Zn", 0.9712, 0.347, 0.7744], ["O", 0.879, 0.8419, 0.3979], ["Zn", 0.0252, 0.0269, 0.3657], ["Zn", 0.3741, 0.8923, 0.4161], ["O", 0.3595, 0.4563, 0.8444], ["Zn", 0.3132, 0.1144, 0.3346], ["O", 0.6074, 0.4073, 0.2385], ["O", 0.9332, 0.0006, 0.8212], ["Zn", 0.6624, 0.7074, 0.8701], ["Zn", 0.9261, 0.7721, 0.9237], ["Zn", 0.887, 0.4412, 0.2564], ["O", 0.5115, 0.7631, 0.8418], ["O", 0.916, 0.0304, 0.248], ["Zn", 0.1577, 0.1217, 0.1617], ["O", 0.6735, 0.0847, 0.1369], ["Zn", 0.2167, 0.0963, 0.9242], ["O", 0.171, 0.4196, 0.2973], ["O", 0.1545, 0.1111, 0.3227], ["O", 0.876, 0.6567, 0.5212], ["Zn", 0.2992, 0.4196, 0.4647], ["O", 0.0561, 0.2532, 0.1948], ["Zn", 0.8021, 0.0001, 0.5394], ["Zn", 0.1117, 0.273, 0.3522], ["Zn", 0.0879, 0.5257, 0.4067], ["Zn", 0.7437, 0.4844, 0.8088], ["Zn", 0.6546, 0.3137, 0.4767], ["O", 0.8171, 0.3064, 0.1997], ["Zn", 0.4016, 0.657, 0.3709], ["O", 0.4206, 0.0474, 0.4368], ["O", 0.327, 0.1303, 0.1713], ["O", 0.6839, 0.9745, 0.4351], ["O", 0.9553, 0.4443, 0.0955], ["O", 0.6018, 0.2271, 0.3492], ["O", 0.9409, 0.4516, 0.4], ["O", 0.5919, 0.6231, 0.1952], ["Zn", 0.1835, 0.6939, 0.8602], ["Zn", 0.6722, 0.2385, 0.2082], ["O", 0.2444, 0.1073, 0.5762], ["O", 0.3097, 0.8983, 0.2674], ["Zn", 0.8945, 0.6821, 0.3586], ["O", 0.988, 0.2042, 0.7023], ["Hf", 0.9928, 0.8133, 0.5193], ["O", 0.1064, 0.8289, 0.1613], ["O", 0.72, 0.0522, 0.68], ["O", 0.7351, 0.512, 0.0604], ["O", 0.7924, 0.3208, 0.5461], ["O", 0.6523, 0.3112, 0.0258], ["O", 0.0918, 0.0445, 0.0374], ["O", 0.6888, 0.003, 0.9132], ["O", 0.4093, 0.498, 0.3786], ["O", 0.3265, 0.3461, 0.6134], ["Zn", 0.3425, 0.2629, 0.0851], ["O", 0.0858, 0.8243, 0.9019], ["Zn", 0.5794, 0.1084, 0.6799], ["O", 0.3492, 0.8484, 0.6485], ["Zn", 0.2887, 0.6074, 0.0724], ["Hf", 0.387, 0.1919, 0.5594], ["Zn", 0.4763, 0.3355, 0.3126], ["O", 0.6858, 0.7577, 0.0155], ["O", 0.5569, 0.2117, 0.5588], ["O", 0.0996, 0.8917, 0.4101], ["Hf", 0.8237, 0.3617, 0.0309], ["O", 0.2407, 0.6234, 0.7177], ["O", 0.427, 0.1065, 0.6997], ["O", 0.2844, 0.753, 0.442], ["O", 0.7386, 0.5574, 0.6746], ["O", 0.2837, 0.6452, 0.2292], ["Zn", 0.6492, 0.5405, 0.3237], ["Zn", 0.3408, 0.4884, 0.6908], ["Hf", 0.8403, 0.4865, 0.5368], ["O", 0.1653, 0.4875, 0.5399], ["Zn", 0.9488, 0.0556, 0.9692], ["O", 0.3092, 0.9584, 0.9868], ["Hf", 0.4491, 0.59, 0.8725], ["Hf", 0.6878, 0.9278, 0.0667], ["Zn", 0.9202, 0.2358, 0.5536], ["O", 0.9446, 0.0715, 0.5086], ["O", 0.4461, 0.5577, 0.0348], ["O", 0.1722, 0.4962, 0.0326], ["Zn", 0.0768, 0.9194, 0.7823], ["Hf", 0.081, 0.5605, 0.6925], ["Zn", 0.9698, 0.9046, 0.1433], ["O", 0.7193, 0.8345, 0.2074], ["Zn", 0.5754, 0.0905, 0.4185], ["O", 0.8506, 0.3951, 0.871], ["Zn", 0.5414, 0.782, 0.2088], ["Zn", 0.4204, 0.8431, 0.9531], ["Zn", 0.3729, 0.9744, 0.14], ["O", 0.8535, 0.8717, 0.6264], ["Hf", 0.0845, 0.0928, 0.6167], ["Zn", 0.1566, 0.3351, 0.6159], ["O", 0.4165, 0.3773, 0.16], ["O", 0.0812, 0.2479, 0.5087], ["Zn", 0.2386, 0.7422, 0.5982], ["Zn", 0.1688, 0.8879, 0.0249], ["O", 0.8044, 0.5921, 0.2705], ["O", 0.5065, 0.7848, 0.3671], ["O", 0.0341, 0.6103, 0.85]]}, "run_times": ["r²SCAN and HSE06 on the channel's crystal in our DFT code (4 atoms): 11 s on 16 vCPUs (Intel Xeon).", "melt, quench and vibrations of the glass with PET-MAD, 6 runs (132 atoms): 2,299 to 7,343 s each on 4 vCPUs (AMD EPYC).", "r²SCAN relaxation of the glass in our DFT code, 6 runs (132 atoms): 140 to 523 s each on 16 vCPUs (AMD EPYC, Intel Xeon).", "levels of the glass in our DFT code, once with HSE06 and twice with dielectric-dependent PBE0, 6 runs (132 atoms): 691 to 1,113 s each on 16 vCPUs (AMD EPYC, Intel Xeon).", "melt and quench of the insulator on the channel with PET-MAD, 10 runs (309 atoms): 831 to 2,383 s each on 16 vCPUs (AMD EPYC, Intel Xeon).", "r²SCAN relaxation of the stack in our DFT code, 10 runs (399 atoms): 593 to 1,968 s each on 16 vCPUs (AMD EPYC, Intel Xeon)."]}